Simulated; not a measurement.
{"formula": "TaNi3Zn2", "space_group": "P4/mmm", "property": "plasma frequency and Fermi velocity", "method": {"name": "r²SCAN", "program": "The DFT code and BoltzTraP2 26.3.1", "known_error": "In our tests on 28 metals, its plasma frequencies missed the measured ones by 13% in the median and were mostly too high, most of all in the magnets Fe and FeSn, at 1.7 and 2.6 times the measured."}, "notes": ["BoltzTraP2 interpolated the bands from 1620 irreducible k-points. The sums over the Fermi surface are at 300 K, without spin–orbit coupling. The plasma frequency is Drude's, unscreened. All electrons are taken to have one mean free path λ, which isn't calculated. Correlations that make electrons heavier are left out."], "structure": {"cell": {"a": 2.758, "c": 9.768}, "sites": [["Ta", "1a", 0, 0, 0], ["Ni", "1d", 0.5, 0.5, 0.5], ["Ni", "2h", 0.5, 0.5, 0.1873], ["Zn", "2g", 0, 0, 0.3439]], "relaxed_in": "r²SCAN", "starting_structure": "a calculated one from the Alexandria database"}, "values": {"plasma_frequency_eV": 5.22, "rms_fermi_velocity_1e5_m_per_s": 5.06, "resistivity_times_mean_free_path_1e-16_ohm_m2": 10.0, "lowest_plasma_frequency_eV": 5.03, "highest_plasma_frequency_eV": 5.31, "resistivity_times_mean_free_path_along_best_axis_1e-16_ohm_m2": 9.19, "resistivity_times_mean_free_path_along_worst_axis_1e-16_ohm_m2": 12.2}, "ground_state": {"method": "r²SCAN", "program": "dft", "energy_above_hull_meV_per_atom": 42, "magnetic_order": "none"}, "notes_on_the_results": {"notes": ["The plasma frequency is 5.31 eV in the ab plane and 5.03 along c, with a root mean square of 5.22. On their own k-mesh, these sums have 0.50 states per eV and atom at the Fermi level.", "The resistivity times λ is 9.19 × 10⁻¹⁶ Ω m² in the ab plane and 12.2 along c, with a harmonic mean of 10.0."]}, "run_times": {"this_property": ["r²SCAN single point with band energies, 5 runs (6 atoms, 588 k-points): from 11 s (bands at 110 k-points) to 22 s (bands at 320 k-points) on 4 vCPUs (AMD EPYC), summing to 91 s.", "r²SCAN single point with band energies, 2 runs (6 atoms, 588 k-points): 9 s (bands at 637 k-points) and 13 s (bands at 1,620 k-points) on 16 vCPUs (AMD EPYC).", "BoltzTraP2, band interpolation and Boltzmann transport, 4 runs (6 atoms, 7 bands): from 9 s (110 irreducible k-points) to 25 s (1,620 irreducible k-points) on 4 vCPUs (Intel Xeon), summing to 55 s.", "Together these used 16 vCPU-minutes."]}}